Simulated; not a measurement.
{"formula": "MoTeSe", "space_group": "P-6m2", "property": "spin–orbit splittings at the band edges", "method": {"name": "r²SCAN with spin–orbit coupling", "program": "dft", "known_error": "In our tests on 11 semiconductors with no atom heavier than tellurium, r²SCAN's split-off energies were typically 5% under the measured ones (in Carrier and Wei, arXiv:cond-mat/0403409), while its gaps are usually too narrow, and its spin splittings have had only one test against measurement (Sakano et al., arXiv:1205.3005)."}, "notes": ["The bands, and so the gap, were made self-consistent with spin–orbit coupling, with no atom moved.", "The remaining notes are on the crystal's structure and ground state.", "Without spin–orbit coupling, a narrow gap in r²SCAN+rVV10 of a compound of Sb, Te, Hg or Tl can be too wide as well as too narrow.", "With spin–orbit coupling a gap in r²SCAN+rVV10 is usually too narrow, so it needn't be nearer the real one than the gap without."], "values": {"r²SCAN_gap_without_the_coupling_eV": 0.52, "r²SCAN_gap_with_the_coupling_eV": 0.41, "valence_top_at": "K", "conduction_bottom_at": "K", "valence_spin_splitting_meV": 210, "conduction_spin_splitting_meV": 17}, "structure": {"cell": {"a": 3.418, "c": 13.646}, "sites": [["Mo", "1a", 0, 0, 0], ["Mo", "1d", "1/3", "2/3", 0.5], ["Te", "2g", 0, 0, 0.365], ["Se", "2h", "1/3", "2/3", 0.1188]], "relaxed_in": "r²SCAN+rVV10", "starting_structure": "a calculated one from the Alexandria database"}, "ground_state": {"method": "r²SCAN+rVV10", "program": "dft", "energy_above_hull_meV_per_atom": 31, "magnetic_order": "none"}, "notes_on_the_results": {"notes": ["Without the coupling, neither edge is a threefold level that lies clear of the other bands, so no split-off energy is given.", "Spins at the valence edge: the band's two branches lie 206 meV apart, with their spins along [0 0 1]. The edge is a valley away from the k-points at which time reversal makes them meet, so it has no linear coefficient.", "Spins at the conduction edge: the band's two branches lie 17 meV apart, with their spins along [0 0 1]. The edge is a valley away from the k-points at which time reversal makes them meet, so it has no linear coefficient."]}, "run_times": {"this_property": ["r²SCAN single point, 2 runs (6 atoms): 8 s (98 k-points) and 11 s (363 k-points) on 4 vCPUs (AMD EPYC).", "r²SCAN single point with band energies, 2 runs (6 atoms, 243 k-points): 10 s (bands at 10 k-points) and 19 s (bands at 97 k-points) on 4 vCPUs (AMD EPYC).", "r²SCAN+SOC single point with band energies (6 atoms, 128 k-points, with a search for the band edges over many further k-points): 14 s on 16 vCPUs (AMD EPYC).", "Together these used 6.9 vCPU-minutes."]}}